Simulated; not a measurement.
{"formula": "Ca2Bi3", "space_group": "Immm", "property": "optical response and colour of a metal", "method": {"name": "r²SCAN+rVV10", "program": "dft", "known_error": "In our tests on 21 metals, its reflectance near 633 nm missed the measured one by 4 percentage points in the median, but by 19 to 28 in copper, TiN and AuAl₂, and in an earlier test by 38 in VN."}, "notes": ["The spectrum is that of independent particles, without local fields or spin–orbit coupling. The free electrons' damping isn't calculated, but taken as 0.1 eV. The transitions between bands are smeared by 0.1 eV, and their lifetimes, which would smooth peaks and dips, are left out.", "A reflectance is a flat surface's at normal incidence, and the colour is that of its mirror reflection in daylight. They and ε are means over polarisations. The film is free-standing and has that mean ε, and the sunlight is AM1.5G. The sphere is far smaller than the wavelength, and a value for a range is a mean over photon energy.", "The lowest plasmon is taken as the first energy at which ε₁ rises through zero with an ε₂ under 2, or under 5 if that zero is sharp. The strongest peak of energy loss can lie far higher. Over 8 eV ε₁ often grazes zero, so the plasmon can be many eV wide, and another zero could have counted. Its energy hasn't been tested against measurement."], "values": {"unscreened_plasma_energy_of_free_electrons_eV": 4.9, "least_unscreened_plasma_energy_over_polarisations_eV": 1.44, "polarisation_of_plasmon_and_onset": "along b", "lowest_plasmon_eV": 12.08, "interband_onset_eV": null, "reflectance_percent": {"450 nm": 55, "550 nm": 56, "633 nm": 53, "650 nm": 52}, "permittivity_at_633_nm": {"ε1": 2.1, "ε2": 18}, "interband_ε2": {"0.5 eV": 8.2, "0.75 eV": 8.8, "1 eV": 7.3, "1.25 eV": 8.6, "1.5 eV": 10, "2 eV": 17, "3 eV": 14, "5 eV": 6.9}, "colour_CIELAB": {"L*": 79, "a*": -1, "b*": 0, "C*": 1}, "sunlight_absorbed_by_an_opaque_piece_percent": 48, "daylight_through_a_10_nm_film_percent": 29, "width_of_hyperbolic_range_eV": 0.89, "absorption_of_a_small_sphere_in_water_um2_per_um3": {"400 to 700 nm": 11, "700 to 1350 nm": 3.1}, "mean_interband_ε2_from_800_to_2500_nm": 8.5}, "structure": {"cell": {"a": 4.352, "b": 8.044, "c": 9.088}, "sites": [["Ca", "4i", 0, 0, 0.2745], ["Bi", "2b", 0, 0.5, 0.5], ["Bi", "4g", 0, 0.2997, 0]], "relaxed_in": "r²SCAN+rVV10", "starting_structure": "a calculated one from the Alexandria database"}, "ground_state": {"method": "r²SCAN+rVV10", "program": "dft", "energy_above_hull_meV_per_atom": 25, "magnetic_order": "none"}, "notes_on_the_results": {"notes": ["The free electrons' plasma energy is 4.90 eV (3.7 along a, 7.5 along b and 1.4 along c). The plasmon is given for light polarised along b, where the crystal conducts best. That polarisation's ε₁ first rises through zero at 1.58 eV, but with an ε₂ of 16 that is too damped to count as a plasmon. The lowest zero that is sharp, or has little loss, is the plasmon at 12.08 eV.", "Up to 8 eV, the mean ε₂ of the transitions between bands has a local peak of 20 at 1.8 eV. For light polarised along b, the ε₂ of the transitions between bands is already over 1 at 0.3 eV, the lowest energy that is looked at, so no onset is given. A clear window, in which it stays under 1 just above the plasmon, is looked for only where the plasmon lies under 5 eV.", "At 633 nm, by axis, ε is 13 + 25i along a, −20 + 26i along b and 13 + 2.3i along c. Depending on the polarisation, it reflects 52% along a, 74% along b and 33% along c, a contrast of 41 points.", "Between 0.5 and 5 eV, a small sphere of it in water absorbs with its most prominent peak at 1.52 eV, where its cross-section for each volume is 5.5 μm² per μm³ and ε is −4.9 + 13i for the polarisation that absorbs most. By 5 eV that cross-section has risen further, to 80. The sphere's plasmon needs ε₁ near −3.5 and a small ε₂.", "From 0.53 eV to 1.42 eV the crystal is hyperbolic: ε₁ is negative for one polarisation and positive for another, and in both larger in size than ε₂. The loss matters least at 0.61 eV, where ε is −15 + 11i along a, −127 + 45i along b and 4.1 + 1.4i along c. Its lower end is set by the positive ε₁, and just beyond it ε is 1.6 + 2.0i along c. Its upper end is set by the negative ε₁, and just beyond it ε is −12 + 12i along b. The next widest such range is from 2.09 to 2.50 eV.", "The remaining notes are on the crystal's structure and ground state.", "Another structure of this formula, one built by analogy in space group Pnna, lies 18 meV per atom below the crystal."]}, "run_times": {"this_property": ["r²SCAN+rVV10 single point with independent-particle optics (5 atoms, 360 k-points, 87 bands, k·p interpolation between the k-points): 60 s on 4 vCPUs (AMD EPYC)."]}}